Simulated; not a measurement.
{"film": "amorphous Ga–Zn oxide (Ga:Zn = 5:1)", "defect": "one added O", "series": "Added O atoms in amorphous Ga–Zn oxide (Ga:Zn = 5:1), from site to site", "method": "Plane-wave PAW DFT in our DFT code, at the one k-point (¼, ¼, ¼) and at the film's own fixed lattice. r²SCAN found the structures, with the middle of a smooth cutoff at 330 eV in the searches and then at 540 eV. HSE06, DD-PBE0 and HISS are single points at those structures, at 510 eV. DD-PBE0 has 1/ε∞ = 0.309 of exact exchange, by the film's calculated ε∞, and HISS is a double range-separated hybrid. An even number of electrons was relaxed without spin, and then tested for a lower magnetic state in r²SCAN, but in the hybrids only at a peroxide's saddles with a narrow gap. \"HSE06, relaxed\" is no single point, but has each structure converged again in HSE06. At each charge DFT relaxed starting structures about the site. Where a first round of those gave a form of the wanted sort, with an even number of electrons, a learned potential proposed more. The lowest form of that sort was taken, which needn't be the lowest in the cell. Where hops were searched, it then settled, step by step, into any lower minimum that it reaches with its charge kept, either over less than 0.2 eV or, if that minimum is no hop away, by a way no higher than its lowest hop. The film wasn't annealed about it. At −2 the added O is an oxide ion like the rest, and is taken to be the one that is left over when all O are matched to the perfect film's sites by the least movement. At 0 two O are bonded, as a peroxide. The first starts lay within about 3.5 Å of the chosen O, and were followed wherever they relaxed to. The charge −1, which has one hole within 4.2 Å of the added O, was searched from their forms. A single hole counts as trapped if two atoms have at least 0.45 of its spin in r²SCAN, by Hirshfeld's moments. r²SCAN tends to spread a hole, and to distort the film too little about it. It may find none where a hybrid would, and the hybrids' single points may bind one too weakly. That, or a missed form, would make the correlation energy U too low. So a hole was also relaxed in HSE06 directly, with the metals pushed back from one O near the defect, and the spin set there. It began from r²SCAN's lowest minimum, or from the form with no hole, and r²SCAN's starts may include its result. In \"HSE06, relaxed\", levels and comparisons between sites take the lower of the two forms, unless that hole went over 4.2 Å away. Where it's over 0.1 eV the lower, those comparisons leave out the other methods' values that involve this charge, as a film's means always do. They leave out those values in every method where HSE06's hole didn't stay at the defect, and r²SCAN's lies over 0.2 eV above one that spread or went elsewhere. A formation energy has the Fermi level at the same method's conduction edge, counts O from ½O₂ at rest, and has Kumagai and Oba's correction for a charge's images. A level (q/q′) is the Fermi level at which those charges' lowest forms tie. Unless they say otherwise, levels are counted from the same method's conduction edge in the perfect cell, with its atoms at rest, so a positive one is in the band. The valence edge is that cell's highest filled level, and a level under it means that the holes would rather be in the band. Two charges' forms may lie at different places, and what is calculated from both then includes the energy of that move. The edges are from a 2×2×2 mesh through Γ. Electrons that spread over more than a quarter of the atoms are the band's, and give no value. Atoms' charges and spins, lengths and harmonic wavenumbers are r²SCAN's, the last with all but the defect's own atoms held. A free energy adds the ideal gases, those atoms' modes and an O₂'s spin states, less the chosen O's three modes for each O of the film that those atoms include or replace, and no other change in the film's vibrations or edges. To see whether the glass itself had relaxed, each of r²SCAN's forms was undone and relaxed, which can miss a gain. A form one hop away wasn't, and may include one. It's the end of a hop that was recorded, and others may end lower. In, Ga and Zn count as bonded to O, F or N within 2.65, 2.35 and 2.5 Å, and to Cl within 0.35 more. Two anions are bonded within 2.1 Å, or 2.3 with Cl. A metal's count of O leaves out an added O₂. Its bond to O is broken or made if it passes that length by 0.15 Å on both sides. Coordinates are in Å from the middle of the defect's anions, or from the O that has most of a lone hole, as are a form's distances to the chosen site and to other forms. The film's change leaves out any atom that is added or taken out, with its bonds.", "film's_making": "The film is modelled by 8 cubic, periodic and stoichiometric cells of 174 atoms, with no surface and no hydrogen of their own. A learned potential cooled each from a melt, at 10 K/ps from 1,900 to 700 K, at no pressure. r²SCAN relaxed the cells to zero pressure, though a cube keeps a shear stress of about 1 GPa, and aged them: it put a vacancy (neutral, and +2) or a proton at each O, or a hydride beside each metal atom, relaxed, undid that and relaxed again, and kept any form that was over 0.04 eV lower with no O–O or metal–metal bond. A wider search can still find lower ones. A sputtered or ALD film isn't made so, and its structure may differ.", "known_errors": "At 30 sites of ten such defects in three compositions, r²SCAN's search was repeated with up to twice the starts and other random shakes. Of their 55 forms, 51 kept their energy within 0.05 eV. The other four differed by 0.3 to 0.5 eV (20 to 35% of r²SCAN's mean gap), two each way, so a search can miss a lower form. In cells four times as large, relaxed again in r²SCAN at the lower cutoff and with no new search, 55 formation energies moved by 0.13 eV, and 39 levels by 0.12 (root mean squares; both about 9% of that gap). Those of charged added O, of two holes and of two trapped electrons moved by up to 0.5. At the same structures, 16 r²SCAN levels differed in VASP by 0.04 eV, and 47 formation energies by 0.08 (root mean squares; 3 and 6% of that gap). From each method's conduction edge, 27 two-electron levels of added O, and of N, F or Cl in an O's place, lay on average 0.60 eV higher in r²SCAN than in the RPA with G₀W₀'s edge, and 0.42 higher in HSE06 (20 and 14% of G₀W₀'s gap). DD-PBE0's and HISS's differed from the RPA's by 2 and 4% of it (root mean squares).", "lab_check": "No energy or level of this defect in an amorphous film was compared with a measurement, so those and their trends with composition are unchecked. We found no sound measured energy of a peroxide of In, Ga or Zn. In crystals, the enthalpies of making Li₂O₂, SrO₂ and BaO₂ from their metals' oxides and O₂ were compared with measured ones, at 298 K and with r²SCAN's harmonic modes. HSE06's were too high by 0.29 eV for each added O (a root mean square; 49% of their size), which misses our bar of 0.2 eV, DD-PBE0's by 49%, HISS's by 41% and r²SCAN's by 27%. HSE06's changes between metals were off by 17% of the measured changes, within our bar of 50%. HSE06's gap of amorphous InGaZnO₄ is 21% under measured ones, and DD-PBE0's and HISS's are 8 to 9% over.", "cell": {"atoms": "Ga60 Zn12 O102", "side_Å": 12.83, "film's_density_g/cm³": 5.2}, "site": "cell 5, site 72, an O that was chosen at random, apart from its cell's others", "cell's_gap_eV": {"r²SCAN": 2.24, "HSE06": 3.39, "DD-PBE0": 4.71, "HISS": 4.43, "HSE06, relaxed": 3.41}, "calculated_static_permittivity_in_the_correction": 11.0, "charges": [{"charge": "0", "starting_structures": "45", "it_is": "a peroxide ion", "bonds": ["O–O at 1.469 Å"], "its_anions": [{"atom": "O", "its_metals_(and_how_many_O_each_has)": "Ga at 1.92 Å (4 O), Ga at 2.02 Å (6 O)", "Bader_charge_e": -0.78}, {"atom": "O", "its_metals_(and_how_many_O_each_has)": "Zn at 1.99 Å (6 O), Ga at 2.05 Å (5 O)", "Bader_charge_e": -0.65}], "from_the_chosen_site_Å": 3.0, "film's_change": {"furthest_move": "Zn by 0.81 Å", "move_over_0.5_Å": "1 Zn and 1 O", "bonds_broken": "3 Zn–O", "bonds_made": "2 Ga–O and 2 Zn–O"}, "atoms_within_3.5_Å_xyz": "O -0.40 -0.61 -0.09; O 0.40 0.61 0.09; Ga -0.66 -1.21 1.72; Zn 0.92 0.96 -1.80; Ga -0.49 1.77 1.52; Ga -1.35 -0.82 -1.86; O -1.29 1.12 -2.10; O -0.41 0.27 2.73; O 0.66 -2.51 1.50; Ga 0.52 -2.95 -0.34; O 0.31 -0.70 -2.93; O -2.27 1.74 1.02; O 1.83 -2.12 -1.44; O -1.05 -2.71 -1.32; O 0.56 3.09 0.74; O -3.05 -0.82 -1.16; Zn -2.61 2.01 -0.81; O -2.24 -2.05 1.55", "its_own_atoms'_wavenumbers_cm⁻¹": [912, 600, 484, 316, 289, 238], "highest_filled_Kohn–Sham_level,_where_it's_over_the_valence_edge_and_lies_at_the_defect,_from_the_conduction_edge_eV": {"r²SCAN": -2.08}, "formation_energy_eV": {"r²SCAN": 1.33, "HSE06": 1.57, "DD-PBE0": 1.57, "HISS": 1.65, "HSE06, relaxed": 1.57}, "to_add_for_a_free_energy_eV": {"against": "0.2 bar of O₂"}}, {"charge": "−1", "starting_structures": "15, of which 1 spread the hole over many atoms", "its_anions": [{"atom": "O", "its_metals_(and_how_many_O_each_has)": "Ga at 1.89 Å (5 O), Ga at 1.97 Å (5 O), Zn at 2.09 Å (5 O)", "Bader_charge_e": -1.12, "spin": 0.34}], "atoms_with_at_least_0.1_of_the_hole's_spin": [{"atom": "O", "its_metals_(and_how_many_O_each_has)": "Ga at 1.98 Å (5 O), Zn at 1.99 Å (5 O), Zn at 2.17 Å (5 O)", "Bader_charge_e": -0.97, "spin": 0.55, "is_the_defect's_own_atom": false}, {"atom": "O", "its_metals_(and_how_many_O_each_has)": "Ga at 1.89 Å (5 O), Ga at 1.97 Å (5 O), Zn at 2.09 Å (5 O)", "Bader_charge_e": -1.12, "spin": 0.34, "from_the_first_Å": 2.26, "is_the_defect's_own_atom": true}], "from_the_chosen_site_Å": 9.92, "film's_change": {"furthest_move": "O by 0.74 Å", "move_over_0.5_Å": "1 O", "bonds_broken": "1 Ga–O and 1 Zn–O", "bonds_made": "2 Ga–O"}, "atoms_within_3.5_Å_xyz": "O 0.00 0.00 0.00; Ga -0.50 -1.14 1.41; Ga 1.66 0.79 -0.71; Zn -1.98 0.42 -0.54; O -1.51 -1.67 -0.20; O 1.52 2.03 0.75; O -1.19 2.38 -0.37; O 0.56 1.08 -2.41; O -0.81 0.15 2.82; O 2.77 -0.67 -0.84; O 0.97 -2.16 1.86; Ga -0.08 3.05 0.97; Ga -0.44 -0.33 -3.18; O -2.18 0.02 -2.55; Ga -0.46 2.68 -2.05", "formation_energy_eV": {"r²SCAN": -0.35, "HSE06": -0.24, "DD-PBE0": -0.83, "HISS": -0.77, "HSE06, relaxed": -0.27}, "of_which_the_images'_correction_in_r²SCAN_eV": 0.11, "the_hole_as_it_relaxed_in_HSE06_directly,_with_that_method's_lengths_and_spins": {"its_anions": [{"atom": "O", "its_metals_(and_how_many_O_each_has)": "Ga at 1.88 Å (5 O), Ga at 1.98 Å (5 O), Zn at 2.08 Å (5 O)", "spin": 0.31}], "atoms_with_at_least_0.1_of_the_hole's_spin": [{"atom": "O", "its_metals_(and_how_many_O_each_has)": "Ga at 1.98 Å (5 O), Zn at 2.00 Å (4 O), Zn at 2.20 Å (5 O)", "spin": 0.62, "is_the_defect's_own_atom": false}, {"atom": "O", "its_metals_(and_how_many_O_each_has)": "Ga at 1.88 Å (5 O), Ga at 1.98 Å (5 O), Zn at 2.08 Å (5 O)", "spin": 0.31, "from_the_first_Å": 2.22, "is_the_defect's_own_atom": true}], "from_the_chosen_site_Å": 9.92, "from_the_other_charges'_forms_Å": {"0": 7.3, "−2": 2.8}, "film's_change": {"furthest_move": "O by 0.74 Å", "move_over_0.5_Å": "3 O", "bonds_broken": "1 Ga–O and 1 Zn–O", "bonds_made": "2 Ga–O"}, "formation_energy_eV": {"HSE06, relaxed": -0.27}}}, {"charge": "−2", "starting_structures": "39", "it_is": "an oxide ion", "its_anions": [{"atom": "O", "its_metals_(and_how_many_O_each_has)": "Ga at 1.98 Å (5 O), Ga at 2.00 Å (5 O), Zn at 2.01 Å (5 O)", "Bader_charge_e": -1.32}], "from_the_chosen_site_Å": 7.89, "film's_change": {"furthest_move": "O by 1.34 Å", "move_over_0.5_Å": "2 O, 1 Ga and 1 Zn", "bonds_broken": "1 Ga–O and 3 Zn–O", "bonds_made": "4 Ga–O"}, "atoms_within_3.5_Å_xyz": "O 0.00 0.00 0.00; Ga -1.01 -0.84 1.48; Ga 1.36 0.86 1.18; Zn 0.82 -1.02 -1.52; O 0.33 -0.12 2.52; Zn -0.03 2.48 -0.67; O 1.85 1.88 -0.34; O -1.68 -2.24 0.40; O -1.38 -0.77 -2.44; O 2.29 -1.92 -0.60; O -1.69 2.55 0.38; Ga -2.45 -1.60 -1.11; O -2.64 0.12 1.70; Ga -2.97 1.21 0.18; O 2.89 -0.09 1.63; O -0.29 2.01 -2.68", "its_own_atoms'_wavenumbers_cm⁻¹": [511, 444, 290], "highest_filled_Kohn–Sham_level,_where_it's_over_the_valence_edge_and_lies_at_the_defect,_from_the_conduction_edge_eV": {"r²SCAN": -1.77, "HSE06": -2.96, "DD-PBE0": -4.25, "HISS": -3.91, "HSE06, relaxed": -2.98}, "formation_energy_eV": {"r²SCAN": -1.95, "HSE06": -2.24, "DD-PBE0": -3.38, "HISS": -3.27, "HSE06, relaxed": -2.28}, "of_which_the_images'_correction_in_r²SCAN_eV": 0.41, "to_add_for_a_free_energy_eV": {"against": "0.2 bar of O₂"}}], "between_the_charges'_forms_in_r²SCAN_Å": {"0 and −1": 7.3, "0 and −2": 6.6, "−1 and −2": 2.8}, "levels_from_the_conduction_edge_eV": {"(0/−2)": {"r²SCAN": -1.64, "HSE06": -1.9, "DD-PBE0": -2.48, "HISS": -2.46, "HSE06, relaxed": -1.92}, "(0/−1)": {"r²SCAN": -1.69, "HSE06": -1.81, "DD-PBE0": -2.41, "HISS": -2.41, "HSE06, relaxed": -1.84}, "(−1/−2)": {"r²SCAN": -1.59, "HSE06": -2.0, "DD-PBE0": -2.55, "HISS": -2.5, "HSE06, relaxed": -2.01}}, "those_levels_over_the_valence_edge_eV": {"(0/−2)": {"r²SCAN": 0.6, "HSE06": 1.49, "DD-PBE0": 2.23, "HISS": 1.98, "HSE06, relaxed": 1.49}, "(0/−1)": {"r²SCAN": 0.55, "HSE06": 1.58, "DD-PBE0": 2.3, "HISS": 2.02, "HSE06, relaxed": 1.57}, "(−1/−2)": {"r²SCAN": 0.64, "HSE06": 1.4, "DD-PBE0": 2.16, "HISS": 1.93, "HSE06, relaxed": 1.4}}, "correlation_energy_U,_the_second_electron's_level_less_the_first's_eV": {"r²SCAN": 0.09, "HSE06": -0.18, "DD-PBE0": -0.15, "HISS": -0.09, "HSE06, relaxed": -0.17}, "stablest_of_these_charges_at_the_conduction_edge,_before_any_hop": {"r²SCAN": "−2", "HSE06": "−2", "DD-PBE0": "−2", "HISS": "−2", "HSE06, relaxed": "−2"}, "those_methods_agree_on_it": true, "notes": ["At charge −2, this is the form into which it settled while its hops were searched, 0.04 eV under the first search's lowest in r²SCAN."], "note_on_the_runs": "A run of rough relaxations has up to four, with the time of all and the steps of the longest.", "run_times": ["rough r²SCAN relaxations of a search, in our DFT code, 44 runs (174 to 175 atoms): 95 to 993 s each on 4 vCPUs (AMD EPYC, AMD EPYC 9755, Intel Xeon).", "relaxations with a learned potential, and not DFT, 2 runs (175 atoms): 6 to 8 s each on one shared H100.", "r²SCAN relaxation and single point, in our DFT code, 11 runs (174 to 175 atoms): 148 to 550 s each on 8 vCPUs (AMD EPYC, AMD EPYC 9755, Intel Xeon).", "single points in HSE06, DD-PBE0, HISS, with the search for lower states, in our DFT code, 6 runs (174 to 175 atoms): 37 to 115 s each on one H100.", "HSE06 relaxation and single point, in our DFT code, 8 runs (174 to 175 atoms): 21 to 53 s each on one H100.", "r²SCAN force constants by finite differences, in our DFT code, 4 runs (174 to 175 atoms): 194 to 1,127 s each on 8 vCPUs (AMD EPYC, AMD EPYC 9755, Intel Xeon).", "the molecule O₂ in each method, in our DFT code (2 atoms): 44 s on one H200.", "single points in r²SCAN, HSE06, DD-PBE0, HISS, with the search for lower states, in our DFT code (174 atoms): 126 s on one H100.", "single points in HSE06, with the search for lower states, in our DFT code (174 atoms): 47 s on one H100."]}